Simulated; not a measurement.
{"formula": "LaPdAuSn2", "space_group": "I-4m2", "property": "Mössbauer parameters", "of": {"nucleus": "119Sn"}, "method": {"name": "r²SCAN", "program": "dft", "known_error": "In our tests its isomer shifts missed 27 measured ones by 0.12 mm/s on average, and its splittings were typically a quarter off, and too large for tin(II)."}, "notes": ["The parameters are for atoms at rest. Velocities are for the γ ray of 23.87 keV. The splitting has the sign of eQVzz, for the excited level's tabulated quadrupole moment Q of −132 mb (Stone, IAEA, INDC(NDS)-0833, 2021).", "The isomer shift is against CaSnO₃ or SnO₂, from the density at the nucleus by a straight line that is fitted to the measured shifts of 27 sites. How well it ranks similar crystals hasn't been tested.", "Spin–orbit coupling is left out, which can move the gradients at and beside Au and Sn. In our tests it moved some heavy elements' by next to nothing, and Bi's in Bi₂Se₃ by over half."], "caution": "The crystal's structure or ground state is in some doubt; see the notes after the results.", "structure": {"cell": {"a": 4.659, "c": 10.973}, "sites": [["La", "2a", 0, 0, 0], ["Pd", "2c", 0, 0.5, 0.25], ["Au", "2d", 0, 0.5, 0.75], ["Sn", "4e", 0, 0, 0.3723]], "relaxed_in": "r²SCAN", "starting_structure": "a guess, made by putting other elements into a known structure and scaling its cell"}, "values": {"sites": {"Sn": {"isomer_shift_mm_per_s": 1.73, "quadrupole_splitting_mm_per_s": -0.76, "Vzz_1e21_V_per_m2": 8.67, "asymmetry": 0.62, "Vzz_axis": "along c (towards a neighbouring Sn)"}}}, "ground_state": {"method": "r²SCAN", "program": "dft", "energy_above_hull_meV_per_atom": 65, "magnetic_order": "none"}, "notes_on_the_results": {"notes": ["By Löwdin's projections, Sn's valence shell holds 1.40 s and 2.99 p electrons, of which the p orbital along the axis of Vzz holds 0.88 electrons, and the two across it 1.05 each on average. These counts move charge from anions to cations, so they compare only between sites with like neighbours, and to about 0.03 electron. In our tests an imbalance of under 0.2 electron followed the gradient poorly. In a few test crystals an s electron was worth about +3.6 mm/s of shift, and a p electron −0.4.", "The remaining notes are on the crystal's structure and ground state.", "The crystal lies 65 meV per atom above another structure of this formula, one from OQMD in space group P2_1/m."]}, "run_times": {"this_property": ["r²SCAN single point with electric field gradients (5 atoms, 3,888 k-points): 22 s on 16 vCPUs (Intel Xeon).", "r²SCAN single point with electric field gradients (5 atoms, 1,600 k-points): 42 s on 4 vCPUs (Intel Xeon).", "r²SCAN single point (5 atoms, 864 k-points): 34 s on 4 vCPUs (Intel Xeon).", "Together these used 11 vCPU-minutes."]}}